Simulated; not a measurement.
{"formula": "CaZr4S8", "space_group": "C2/m", "property": "plasma frequency and Fermi velocity", "method": {"name": "r²SCAN", "program": "The DFT code and BoltzTraP2 26.3.1", "known_error": "In our tests on 28 metals, its plasma frequencies missed the measured ones by 13% in the median and were mostly too high, most of all in the magnets Fe and FeSn, at 1.7 and 2.6 times the measured."}, "notes": ["BoltzTraP2 interpolated the bands from 504 irreducible k-points. The sums over the Fermi surface are at 300 K, without spin–orbit coupling. The plasma frequency is Drude's, unscreened. All electrons are taken to have one mean free path λ, which isn't calculated. Correlations that make electrons heavier are left out."], "values": {"plasma_frequency_eV": 2.77, "rms_fermi_velocity_1e5_m_per_s": 4.16, "resistivity_times_mean_free_path_1e-16_ohm_m2": 27.8, "lowest_plasma_frequency_eV": 0.23, "highest_plasma_frequency_eV": 3.43, "resistivity_times_mean_free_path_along_best_axis_1e-16_ohm_m2": 18.1, "resistivity_times_mean_free_path_along_worst_axis_1e-16_ohm_m2": null}, "structure": {"cell": {"a": 12.631, "b": 7.302, "c": 9.259, "beta": 132.14}, "sites": [["Ca", "2a", 0, 0, 0], ["Zr", "4h", 0, 0.2558, 0.5], ["Zr", "4i", 0.2612, 0, 0.5186], ["S", "4i", 0.0177, 0, 0.7105], ["S", "4i", 0.4712, 0, 0.2769], ["S", "8j", 0.2244, 0.2434, 0.2789]], "relaxed_in": "r²SCAN", "starting_structure": "a calculated one from the Alexandria database"}, "ground_state": {"method": "r²SCAN", "program": "dft", "energy_above_hull_meV_per_atom": 14, "magnetic_order": "none"}, "notes_on_the_results": {"notes": ["The plasma frequency is 3.43 eV along a, 3.34 along b and 0.23 normal to the ab plane, with a root mean square of 2.77. On their own k-mesh, these sums have 0.41 states per eV and atom at the Fermi level.", "The resistivity times λ is 18.1 × 10⁻¹⁶ Ω m² along a, 19.1 along b and 2700 normal to the ab plane, with a harmonic mean of 27.8. A product of over 999 isn't given as a value, since it is only rough, and the k-mesh's noise can make it far too low.", "The remaining notes are on the crystal's structure and ground state.", "The crystal lies 14 meV per atom above another structure of this formula, one built by analogy with a form of CaTi₄S₈, in space group R-3m."]}, "run_times": {"this_property": ["r²SCAN single point with band energies, 5 runs (13 atoms, 160 k-points): from 9 s (bands at 70 k-points) to 20 s (bands at 504 k-points) on 16 vCPUs (AMD EPYC), summing to 80 s.", "BoltzTraP2, band interpolation and Boltzmann transport, 3 runs (13 atoms, 4 bands): from 2 s (70 irreducible k-points) to 4 s (504 irreducible k-points) on 4 vCPUs (AMD EPYC), summing to 8 s.", "Together these used 22 vCPU-minutes."]}}